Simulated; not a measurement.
{"formula": "Li2MoO3(TeO3)", "space_group": "P2_1/c", "property": "a calculation that gave no result", "of": "the paramagnet's gap, local moments and mass enhancement, from its d electrons' repulsion", "method": {"name": "DFT+DMFT, starting from the crystal as relaxed in r²SCAN", "program": "Quantum ESPRESSO 7.5", "settings": {"double_counting": "following", "bands": "pbesol", "kelvin": 600, "anion_u": true}, "in_general": "Dynamical mean-field theory solves open d shells' density–density repulsion by quantum Monte Carlo, without magnetic order, spin–orbit coupling or correlations between atoms. It starts from DFT, with a fixed U lowering anions' p levels. U is from linear response (±0.5 eV), and J 70% of the atom's. Gaps are mostly within 1 eV of measurement (Fe₂O₃'s is nearly doubled), γ within about threefold. Some Mott insulators stay metallic. This calculation starts from PBEsol's bands. In our tests its gaps on r²SCAN's and PBEsol's bands differed by up to about 0.8 eV, either way. On r²SCAN's its γ was lower in 9 of 10 metals, typically by 15%, and so further below measurement in 8. On r²SCAN's bands over a third of the high-spin oxides of Mn, Fe and Co didn't settle, and so got no values. On PBEsol's, the fluoride MnF₂'s gap is 2 to 4 eV too narrow. Quantum ESPRESSO gives the bands and U. TRIQS gives the orbitals and lattice sums, and w2dynamics the Monte Carlo, which TRIQS repeats. Our own scripts run the loop, fit the self-energy, and derive gaps, masses and γ."}, "notes": ["Its times may leave out other runs that it had begun."], "structure": {"cell": {"a": 5.378, "b": 13.071, "c": 8.437, "beta": 124.49}, "sites": [["Li", "4e", 0.0335, 0.0685, 0.2348], ["Li", "4e", 0.2606, 0.1458, 0.0169], ["Mo", "4e", 0.4736, 0.0892, 0.7545], ["Te", "4e", 0.1845, 0.7081, 0.9351], ["O", "4e", 0.1661, 0.055, 0.7675], ["O", "4e", 0.1943, 0.691, 0.71], ["O", "4e", 0.2179, 0.2495, 0.6908], ["O", "4e", 0.3025, 0.0209, 0.1627], ["O", "4e", 0.3107, 0.091, 0.5078], ["O", "4e", 0.3329, 0.6553, 0.4652]], "relaxed_in": "r²SCAN", "starting_structure": "a measured one from the Crystallography Open Database"}, "notes_on_the_results": {"notes": ["In PBEsol without spin, the d shell of Mo has under 0.25 states in the nearest 1.5 eV of the filled bands or of the empty ones. That is this method's cut-off, so it finds no open shell to correlate."]}, "run_times": {"this_calculation": ["Quantum ESPRESSO, PBEsol ground state with its orbital projections (40 atoms): 61 s on 16 vCPUs (Intel Xeon)."]}}